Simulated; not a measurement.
{"formula": "Ba2Al3O6F", "space_group": "P-1", "property": "electric field gradients and quadrupole couplings", "method": {"name": "r²SCAN", "program": "dft", "known_error": "In our tests on 74 crystals, 83 quadrupole couplings of various elements lay typically 10% from the measured ones, and within 25% four times in five, though small ones can be far off."}, "notes": ["The gradients are for atoms at rest. Vzz is the tensor's principal value of largest size. A coupling is the size of eQVzz/h, for the isotope's tabulated quadrupole moment Q (Stone, IAEA, INDC(NDS)-0833, 2021). A site's number counts its element's sites in the structure's order.", "The remaining notes are on the crystal's structure and ground state.", "The gap in r²SCAN is typically 20 to 30% too narrow, by our tests."], "caution": "Some of these results are doubtful; see the notes after them.", "values": {"sites": {"Ba1": {"Vzz_1e21_V_per_m2": -16.3, "asymmetry": 0.73, "isotope": "137Ba", "quadrupole_coupling_size_MHz": 93.2, "highest_NQR_line_MHz": 50.6}, "Ba2": {"Vzz_1e21_V_per_m2": 10.3, "asymmetry": 0.46, "isotope": "137Ba", "quadrupole_coupling_size_MHz": 58.8, "highest_NQR_line_MHz": 30.4}, "Ba3": {"Vzz_1e21_V_per_m2": 4.6, "asymmetry": 1.0, "isotope": "137Ba", "quadrupole_coupling_size_MHz": 26.2, "highest_NQR_line_MHz": 15.1}, "Ba4": {"Vzz_1e21_V_per_m2": 15.2, "asymmetry": 0.42, "isotope": "137Ba", "quadrupole_coupling_size_MHz": 86.9, "highest_NQR_line_MHz": 44.7}, "Al1": {"Vzz_1e21_V_per_m2": -0.78, "asymmetry": 0.44, "Vzz_axis": "at 49° to its shortest bond (to O)", "isotope": "27Al", "quadrupole_coupling_size_MHz": 2.76, "highest_NQR_line_MHz": 0.798}, "Al2": {"Vzz_1e21_V_per_m2": -0.73, "asymmetry": 0.28, "Vzz_axis": "at 26° to its shortest bond (to O)", "isotope": "27Al", "quadrupole_coupling_size_MHz": 2.59, "highest_NQR_line_MHz": 0.765}, "Al3": {"Vzz_1e21_V_per_m2": -0.93, "asymmetry": 0.89, "Vzz_axis": "at 27° to its shortest bond (to O)", "isotope": "27Al", "quadrupole_coupling_size_MHz": 3.3, "highest_NQR_line_MHz": 0.89}, "Al4": {"Vzz_1e21_V_per_m2": 1.15, "asymmetry": 0.64, "Vzz_axis": "at 79° to its shortest bond (to O)", "isotope": "27Al", "quadrupole_coupling_size_MHz": 4.07, "highest_NQR_line_MHz": 1.14}, "Al5": {"Vzz_1e21_V_per_m2": 1.07, "asymmetry": 0.74, "Vzz_axis": "at 71° to its shortest bond (to O)", "isotope": "27Al", "quadrupole_coupling_size_MHz": 3.79, "highest_NQR_line_MHz": 1.05}, "Al6": {"Vzz_1e21_V_per_m2": -0.83, "asymmetry": 0.31, "Vzz_axis": "at 39° to its shortest bond (to O)", "isotope": "27Al", "quadrupole_coupling_size_MHz": 2.95, "highest_NQR_line_MHz": 0.87}, "O1": {"Vzz_1e21_V_per_m2": 3.07, "asymmetry": 0.47, "isotope": "17O", "quadrupole_coupling_size_MHz": 1.9, "highest_NQR_line_MHz": 0.548}, "O2": {"Vzz_1e21_V_per_m2": 2.98, "asymmetry": 0.05, "isotope": "17O", "quadrupole_coupling_size_MHz": 1.84, "highest_NQR_line_MHz": 0.553}, "O3": {"Vzz_1e21_V_per_m2": 3.29, "asymmetry": 0.24, "isotope": "17O", "quadrupole_coupling_size_MHz": 2.04, "highest_NQR_line_MHz": 0.605}, "O4": {"Vzz_1e21_V_per_m2": 2.92, "asymmetry": 0.21, "isotope": "17O", "quadrupole_coupling_size_MHz": 1.81, "highest_NQR_line_MHz": 0.537}, "O5": {"Vzz_1e21_V_per_m2": 2.98, "asymmetry": 0.56, "isotope": "17O", "quadrupole_coupling_size_MHz": 1.85, "highest_NQR_line_MHz": 0.525}, "O6": {"Vzz_1e21_V_per_m2": 3.07, "asymmetry": 0.61, "isotope": "17O", "quadrupole_coupling_size_MHz": 1.9, "highest_NQR_line_MHz": 0.536}, "O7": {"Vzz_1e21_V_per_m2": 3.15, "asymmetry": 0.35, "isotope": "17O", "quadrupole_coupling_size_MHz": 1.95, "highest_NQR_line_MHz": 0.571}, "O8": {"Vzz_1e21_V_per_m2": 2.99, "asymmetry": 0.28, "isotope": "17O", "quadrupole_coupling_size_MHz": 1.85, "highest_NQR_line_MHz": 0.547}, "O9": {"Vzz_1e21_V_per_m2": 3.38, "asymmetry": 0.38, "isotope": "17O", "quadrupole_coupling_size_MHz": 2.09, "highest_NQR_line_MHz": 0.612}, "O10": {"Vzz_1e21_V_per_m2": 3.07, "asymmetry": 0.74, "isotope": "17O", "quadrupole_coupling_size_MHz": 1.9, "highest_NQR_line_MHz": 0.524}, "O11": {"Vzz_1e21_V_per_m2": 2.64, "asymmetry": 0.31, "isotope": "17O", "quadrupole_coupling_size_MHz": 1.63, "highest_NQR_line_MHz": 0.481}, "O12": {"Vzz_1e21_V_per_m2": 2.85, "asymmetry": 0.68, "isotope": "17O", "quadrupole_coupling_size_MHz": 1.77, "highest_NQR_line_MHz": 0.493}, "F1": {"Vzz_1e21_V_per_m2": -1.67, "asymmetry": 0.76}, "F2": {"Vzz_1e21_V_per_m2": -1.75, "asymmetry": 0.68}}}, "structure": {"cell": {"a": 7.512, "b": 10.818, "c": 10.923, "alpha": 114.02, "beta": 103.08, "gamma": 103.92}, "sites": [["Ba", "2i", 0.1742, 0.4138, 0.368], ["Ba", "2i", 0.1847, 0.347, 0.9568], ["Ba", "2i", 0.232, 0.9895, 0.9988], ["Ba", "2i", 0.246, 0.0494, 0.4159], ["Al", "2i", 0.0403, 0.7541, 0.4609], ["Al", "2i", 0.2814, 0.7064, 0.2434], ["Al", "2i", 0.3366, 0.7213, 0.692], ["Al", "2i", 0.3511, 0.687, 0.9659], ["Al", "2i", 0.3884, 0.0319, 0.7272], ["Al", "2i", 0.4209, 0.4597, 0.7095], ["O", "2i", 0.0877, 0.7318, 0.3046], ["O", "2i", 0.1312, 0.6568, 0.5365], ["O", "2i", 0.1471, 0.9411, 0.5954], ["O", "2i", 0.1967, 0.6527, 0.0574], ["O", "2i", 0.215, 0.3042, 0.5733], ["O", "2i", 0.2511, 0.7314, 0.8334], ["O", "2i", 0.3588, 0.5746, 0.2678], ["O", "2i", 0.4044, 0.532, 0.8802], ["O", "2i", 0.4258, 0.1614, 0.9047], ["O", "2i", 0.448, 0.5915, 0.6506], ["O", "2i", 0.4695, 0.8795, 0.3407], ["O", "2i", 0.4838, 0.9004, 0.7413], ["F", "2i", 0.0303, 0.9502, 0.1569], ["F", "2i", 0.1307, 0.2148, 0.1221]], "relaxed_in": "r²SCAN", "starting_structure": "a guess, made by putting other elements into another crystal's structure, and relaxing or resizing it with learned potentials"}, "ground_state": {"method": "r²SCAN", "program": "dft", "energy_above_hull_meV_per_atom": 2, "magnetic_order": "none"}, "notes_on_the_results": {"notes": ["By Löwdin's projections, Al3's p orbital along the axis of Vzz holds 0.41 electrons, and the two across it 0.41 each on average; Al4's p orbital along the axis of Vzz holds 0.41 electrons, and the two across it 0.41 each on average; Al5's p orbital along the axis of Vzz holds 0.41 electrons, and the two across it 0.41 each on average. These counts move charge from anions to cations, so they compare only between sites with like neighbours, and to about 0.03 electron. In our tests an imbalance of under 0.2 electron followed the gradient poorly.", "Where the asymmetry is near 1, Vzz's sign and axis say little."]}, "run_times": {"this_property": ["r²SCAN single point with electric field gradients (48 atoms, 80 k-points): 44 s on 16 vCPUs (AMD EPYC).", "r²SCAN single point (48 atoms, 80 k-points): 70 s on 16 vCPUs (AMD EPYC).", "Together these used 30 vCPU-minutes."]}}